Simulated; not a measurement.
{"material": "amorphous SiO₂/largely crystalline HfO₂ with an oxide layer of 75% Ag and 25% B", "family": "dipole layers between amorphous silica and largely crystalline hafnia", "design": {"dopant": "B", "codopant": "Ag", "share": 75}, "added_cations_1e14_per_cm2": {"Ag": 5.44, "B": 1.81}, "method": "Learned potentials made this structure. NEP89 quenched the two films, and PET-MAD relaxed them, and then, with every mass set to 25 u, melted the middle of the stack at 5000 K, held it at 3200 K for 4.5 ps, cooled it to 1400 K in 9 ps and then to 100 K, and relaxed it. r²SCAN at 500 eV (PAW, Γ point, dipole correction) then relaxed it for up to 12 steps, towards 0.12 eV/Å. Atoms tagged 0 stayed where the potentials put them, and those tagged 2 moved as one body. The undoped stacks' and crystalline oxides' values were calculated beforehand in the DFT code, with the same PAW files. A threshold shift is the vacuum step of a blank, which is the same stack with a layer of HfO₂, less this stack's.", "check_against_measurements": "This method missed its check: for six elements, differences between mean shifts were 0.32 V off, where 0.25 was allowed and predicting no change gives 0.44. That supports a large change's direction, and not its size. The other quantities are unchecked. No measured shift was compared for Ag. No measured shift was compared for B.", "limits": "There is no silicon channel, gate metal or fixed charge, and the layer was put at the interface by hand. The potentials have no explicit long-range electrostatics. PET-MAD's energies favour large dipoles more than r²SCAN's do, so it probably exaggerates differences between layers. The slab's free faces can set its gap. The melt's height is fixed by an assumed volume for each oxide, which the added thickness mostly repeats.", "note": "This is one small glass. Its step scatters from glass to glass by 0.6 to 1.2 V, depending on the layer, so only the mean of many is a prediction. A state's shares are as the DFT code divides it among the atoms, and another division would give other shares.", "zero_of_the_shifts": "The blank only adds HfO₂ to HfO₂, which should shift nothing, yet its vacuum step lies 0.26 ± 0.05 V from that of the stack with no layer, for an unknown cause. So the zero of these shifts is unsure by about that much, and those from the blank were mostly more negative than the measured ones.", "threshold_shift_of_all_cells_V": {"mean": -0.777, "standard_error": 0.094, "cells": 124, "mean_from_the_stack_with_no_layer": -0.51}, "r2SCAN": {"vacuum_step_hafnia_less_silica_eV": -1.088, "slab_gap_eV": 2.46, "highest_filled_state_shares": {"Si": 0.02, "O": 0.42, "Hf": 0.0, "Ag": 0.56, "B": 0.0}, "lowest_empty_state_shares": {"Si": 0.04, "O": 0.43, "Hf": 0.06, "Ag": 0.45, "B": 0.02}, "threshold_shift_V": -0.777, "largest_force_left_eV_per_angstrom": 0.108, "dopants": {"Ag": {"effective_coordination_number": 3.03, "oxygen_bond_angstrom": 2.283, "share_of_its_oxygens_on_Si": 0.67, "share_of_its_oxygens_on_Hf": 0.53}, "B": {"effective_coordination_number": 2.91, "oxygen_bond_angstrom": 1.363, "share_of_its_oxygens_on_Si": 0.33, "share_of_its_oxygens_on_Hf": 0.67}}, "Si_O_Si_bridges": 43, "oxygens_on_one_Si": 10, "O_O_bonds": 0}, "structure_from_the_learned_potentials": {"cell_angstrom": [10.5, 10.5, 29.0], "elements": "Si O O O O Si O Si O O O O O O O O Si O O O O Si Si O Si Si Si Si O O O O O O O O O Si O O O Si Si O O O Si O Si Si Si Si O O Si O O O O O O O Si Si O O Si Si O Si O O O O O O O Hf O O O O O O Hf Hf Hf Hf Hf Hf Hf O O Hf Hf Hf Hf Hf Hf Hf Hf Hf Hf O O O O O Hf O O O Hf O O Hf O O O O O O O O O O O O O Hf O O Hf O O O O O Hf O O O O O Ag B O Ag B Ag O Ag Ag O O Ag O O", "tags": "00000110011001011111111110001000100000011011111001110100100101001111111022111212111212111222212111111221221221112122111222122212221122221112211211111111111111", "positions_angstrom": [[9.438, 1.567, 7.599], [3.667, 6.087, 7.758], [10.252, 8.343, 5.978], [7.912, 2.169, 7.752], [0.241, 3.894, 8.88], [4.182, 9.932, 15.576], [8.347, 1.212, 13.456], [0.986, 3.529, 7.506], [6.335, 0.138, 7.513], [7.144, 5.323, 11.286], [7.184, 8.393, 17.561], [3.45, 8.221, 9.282], [4.907, 9.695, 5.621], [1.556, 2.086, 10.725], [9.073, 8.654, 8.478], [5.572, 4.586, 16.822], [9.608, 7.79, 12.606], [5.058, 4.03, 10.502], [1.396, 5.915, 10.152], [2.672, 10.454, 15.276], [5.224, 0.657, 15.539], [6.363, 6.731, 11.06], [9.568, 0.248, 13.032], [2.009, 7.621, 15.126], [0.022, 5.183, 9.839], [6.342, 1.71, 7.868], [2.511, 9.424, 8.691], [1.383, 8.343, 6.182], [1.829, 9.065, 13.216], [2.467, 2.821, 7.629], [5.47, 8.047, 7.562], [5.261, 2.635, 7.052], [8.396, 3.855, 13.174], [9.355, 0.16, 6.818], [1.267, 4.969, 6.832], [10.402, 2.577, 6.743], [9.43, 6.233, 9.218], [3.481, 10.419, 6.033], [10.253, 1.352, 8.993], [1.655, 10.15, 9.857], [5.292, 6.62, 9.849], [2.72, 5.62, 6.512], [7.414, 2.538, 13.201], [9.794, 4.69, 11.231], [5.987, 1.749, 9.414], [5.68, 7.236, 12.474], [2.772, 2.18, 11.818], [7.583, 8.795, 6.233], [6.082, 9.27, 6.698], [5.463, 2.53, 10.718], [5.347, 7.373, 14.112], [8.96, 7.678, 9.748], [2.229, 6.995, 5.748], [10.139, 0.452, 11.514], [9.071, 9.065, 6.889], [2.196, 9.582, 5.463], [2.483, 1.068, 12.936], [1.453, 8.596, 7.788], [3.56, 4.339, 5.845], [7.482, 7.761, 10.435], [3.37, 10.364, 7.674], [9.945, 8.033, 11.024], [4.518, 7.212, 8.57], [3.714, 2.834, 6.532], [0.255, 0.441, 14.131], [8.667, 6.512, 12.867], [1.821, 0.057, 13.931], [8.497, 5.064, 12.127], [6.695, 2.341, 11.786], [0.613, 0.875, 10.267], [4.171, 1.659, 11.206], [3.457, 1.497, 5.602], [0.395, 9.709, 21.51], [3.9, 1.935, 21.719], [7.043, 2.182, 17.242], [2.771, 3.642, 12.43], [1.429, 2.938, 16.684], [7.398, 0.463, 23.099], [5.922, 0.428, 19.292], [7.394, 9.709, 21.512], [6.445, 5.626, 19.072], [2.056, 7.408, 17.648], [2.861, 4.864, 17.986], [5.646, 6.87, 23.53], [8.386, 5.418, 19.446], [3.898, 0.461, 23.098], [0.479, 0.21, 19.452], [7.422, 1.953, 19.106], [0.53, 7.413, 19.002], [2.146, 8.3, 21.995], [9.147, 3.053, 22.015], [9.145, 4.427, 23.484], [2.148, 1.613, 23.534], [7.246, 9.275, 19.325], [5.647, 8.3, 21.995], [4.024, 1.385, 19.519], [2.982, 6.258, 16.277], [5.352, 2.614, 16.076], [6.61, 6.51, 16.985], [4.737, 4.475, 18.635], [3.719, 8.387, 18.697], [7.396, 5.719, 23.109], [3.896, 5.72, 23.109], [0.193, 1.938, 18.716], [9.146, 6.869, 23.53], [5.645, 9.674, 23.462], [0.063, 9.206, 18.331], [2.144, 4.427, 23.484], [5.648, 3.052, 22.016], [2.12, 8.074, 19.977], [5.476, 8.362, 19.831], [4.284, 2.482, 17.899], [0.396, 5.719, 23.108], [4.152, 9.392, 17.09], [3.895, 4.46, 21.53], [0.398, 0.463, 23.098], [2.492, 2.87, 19.89], [8.618, 0.314, 19.363], [9.061, 9.19, 13.195], [0.396, 4.461, 21.528], [5.646, 4.428, 23.483], [7.397, 4.462, 21.529], [2.56, 0.082, 19.181], [0.397, 1.938, 21.719], [9.15, 9.672, 23.463], [2.145, 6.869, 23.528], [6.362, 2.87, 14.356], [3.897, 7.183, 21.713], [0.396, 7.183, 21.711], [9.147, 8.298, 21.995], [4.575, 6.801, 17.648], [8.706, 3.433, 19.738], [2.149, 3.052, 22.015], [9.148, 1.612, 23.537], [7.396, 7.182, 21.712], [7.399, 1.937, 21.72], [0.421, 7.234, 13.428], [8.388, 5.676, 17.405], [1.196, 3.634, 18.542], [5.65, 1.612, 23.537], [2.148, 9.674, 23.463], [5.651, 3.002, 19.901], [6.635, 7.104, 15.06], [3.892, 9.708, 21.51], [7.163, 10.079, 16.077], [1.47, 7.964, 13.993], [0.076, 5.394, 18.853], [4.711, 4.359, 13.298], [2.239, 3.59, 15.816], [10.141, 5.274, 16.162], [3.475, 3.232, 15.409], [3.187, 4.845, 10.271], [2.174, 7.689, 11.269], [4.247, 6.284, 14.608], [8.976, 7.554, 19.812], [1.326, 5.134, 12.97], [1.722, 4.87, 15.414], [4.729, 8.856, 14.454]]}, "structure_after_r2SCAN": {"cell_angstrom": [10.5, 10.5, 29.0], "elements": "Si O O O O Si O Si O O O O O O O O Si O O O O Si Si O Si Si Si Si O O O O O O O O O Si O O O Si Si O O O Si O Si Si Si Si O O Si O O O O O O O Si Si O O Si Si O Si O O O O O O O Hf O O O O O O Hf Hf Hf Hf Hf Hf Hf O O Hf Hf Hf Hf Hf Hf Hf Hf Hf Hf O O O O O Hf O O O Hf O O Hf O O O O O O O O O O O O O Hf O O Hf O O O O O Hf O O O O O Ag B O Ag B Ag O Ag Ag O O Ag O O", "tags": "00000110011001011111111110001000100000011011111001110100100101001111111022111212111212111222212111111221221221112122111222122212221122221112211211111111111111", "positions_angstrom": [[9.438, 1.567, 7.599], [3.667, 6.087, 7.758], [10.252, 8.343, 5.978], [7.912, 2.169, 7.752], [0.241, 3.894, 8.88], [4.4, 9.662, 15.504], [8.541, 1.145, 13.47], [0.986, 3.529, 7.506], [6.335, 0.138, 7.513], [7.312, 5.222, 11.031], [7.464, 8.03, 17.471], [3.45, 8.221, 9.282], [4.907, 9.695, 5.621], [1.572, 2.038, 10.743], [9.073, 8.654, 8.478], [5.848, 4.23, 16.809], [9.627, 7.672, 12.606], [5.066, 3.978, 10.919], [1.503, 5.952, 9.943], [2.881, 10.171, 15.183], [5.436, 0.382, 15.409], [6.437, 6.597, 10.965], [9.696, 0.117, 13.041], [2.112, 7.2, 15.05], [0.096, 5.232, 9.782], [6.342, 1.71, 7.868], [2.511, 9.424, 8.691], [1.383, 8.343, 6.182], [1.901, 8.736, 13.226], [2.467, 2.821, 7.629], [5.47, 8.047, 7.562], [5.261, 2.635, 7.052], [8.48, 3.743, 12.982], [9.355, 0.16, 6.818], [1.267, 4.969, 6.832], [10.402, 2.577, 6.743], [9.43, 6.233, 9.218], [3.481, 10.419, 6.033], [10.253, 1.352, 8.993], [1.654, 10.134, 9.843], [5.308, 6.534, 9.796], [2.72, 5.62, 6.512], [7.56, 2.404, 13.138], [9.985, 4.762, 11.234], [5.974, 1.892, 9.393], [5.783, 6.992, 12.415], [2.787, 1.957, 11.846], [7.583, 8.795, 6.233], [6.082, 9.27, 6.698], [5.488, 2.448, 10.814], [5.526, 7.08, 14.058], [8.973, 7.677, 9.748], [2.229, 6.995, 5.748], [10.176, 0.36, 11.501], [9.071, 9.065, 6.889], [2.196, 9.582, 5.463], [2.574, 0.623, 12.726], [1.453, 8.596, 7.788], [3.56, 4.339, 5.845], [7.478, 7.73, 10.389], [3.37, 10.364, 7.674], [9.965, 7.975, 11.033], [4.518, 7.212, 8.57], [3.714, 2.834, 6.532], [0.424, 0.223, 14.111], [8.609, 6.438, 12.779], [1.964, -0.25, 13.878], [8.578, 5.001, 12.004], [6.752, 2.086, 11.79], [0.618, 0.845, 10.259], [4.181, 1.544, 11.136], [3.457, 1.497, 5.602], [0.72, 9.271, 21.421], [4.224, 1.497, 21.629], [7.324, 1.751, 17.144], [2.74, 3.282, 12.698], [1.711, 2.575, 16.649], [7.723, 0.025, 23.01], [6.227, 0.048, 19.244], [7.718, 9.271, 21.423], [6.695, 5.266, 19.033], [2.34, 7.108, 17.551], [3.143, 4.533, 17.957], [5.97, 6.432, 23.441], [8.643, 5.044, 19.362], [4.222, 0.023, 23.008], [0.762, -0.163, 19.396], [7.721, 1.554, 19.02], [0.842, 7.044, 18.904], [2.471, 7.862, 21.905], [9.471, 2.615, 21.925], [9.469, 3.989, 23.394], [2.472, 1.175, 23.445], [7.573, 8.867, 19.247], [5.971, 7.862, 21.905], [4.331, 0.987, 19.429], [3.191, 5.909, 16.193], [5.588, 2.305, 16.005], [6.847, 6.162, 16.886], [5.012, 4.093, 18.618], [4.022, 8.044, 18.6], [7.72, 5.282, 23.02], [4.22, 5.282, 23.019], [0.501, 1.574, 18.68], [9.47, 6.431, 23.44], [5.969, 9.236, 23.372], [0.366, 8.844, 18.268], [2.469, 3.989, 23.394], [5.972, 2.614, 21.926], [2.454, 7.629, 19.892], [5.798, 7.969, 19.742], [4.568, 2.117, 17.838], [0.72, 5.281, 23.018], [4.408, 9.158, 17.038], [4.219, 4.022, 21.44], [0.722, 0.025, 23.008], [2.813, 2.488, 19.813], [8.932, -0.058, 19.321], [9.138, 9.081, 13.22], [0.72, 4.023, 21.439], [5.97, 3.99, 23.394], [7.721, 4.024, 21.439], [2.848, -0.313, 19.154], [0.721, 1.5, 21.63], [9.474, 9.234, 23.373], [2.47, 6.431, 23.439], [6.569, 2.745, 14.334], [4.221, 6.745, 21.624], [0.72, 6.745, 21.622], [9.471, 7.861, 21.906], [4.846, 6.508, 17.507], [8.986, 3.056, 19.604], [2.473, 2.614, 21.925], [9.472, 1.174, 23.447], [7.72, 6.745, 21.622], [7.723, 1.5, 21.631], [0.382, 7.005, 13.442], [8.619, 5.304, 17.34], [1.482, 3.273, 18.492], [5.974, 1.174, 23.448], [2.472, 9.236, 23.374], [5.966, 2.601, 19.822], [6.819, 6.754, 14.977], [4.216, 9.27, 21.42], [7.439, 10.003, 16.374], [1.511, 7.63, 13.98], [0.349, 5.036, 18.779], [4.799, 4.153, 13.239], [2.483, 3.249, 15.765], [10.374, 4.877, 16.112], [3.738, 2.937, 15.377], [3.192, 4.814, 10.495], [2.315, 7.493, 11.318], [4.431, 5.988, 14.559], [9.262, 7.204, 19.725], [1.437, 4.955, 12.902], [1.94, 4.507, 15.371], [4.904, 8.546, 14.42]]}, "run_times": ["melt and quench of 2 cells with the learned potential PET-MAD, 64 runs (158 atoms): 3,214 to 6,331 s each on 4 vCPUs (AMD EPYC, Intel Xeon).", "r²SCAN relaxation, 126 runs (158 atoms): 135 to 856 s each on 16 vCPUs (AMD EPYC, Intel Xeon).", "HSE06 single point, 4 runs (158 atoms): 378 to 540 s each on 16 vCPUs (AMD EPYC)."]}